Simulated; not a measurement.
{"formula": "CaCr2O4", "space_group": "Fd-3m", "property": "magnetic ordering temperature, exchange couplings and magnons", "method": {"name": "r²SCAN+U (U = 1 eV on Cr) fit to collinear orders' energies, with a classical Monte Carlo", "program": "The DFT code and UppASD 6.0.2", "known_error": "On oxides and fluorides with a U it was mostly too low, and came within a quarter of the measured ordering temperature for 7 of 9 in our first test but only 1 of 11 in a second, where it gave 0.1 to 2 times the measured one, and it was far too high for a ferromagnetic iodide."}, "notes": ["The couplings are from the energies of collinear orders, with the relaxed crystal held. 11 runs were made, in cells of up to 28 atoms. The k-meshes have 32 to 64 points.", "The magnons are from linear spin-wave theory without anisotropy.", "The Curie–Weiss temperature is much rougher than an ordering temperature, and can have the wrong sign where couplings compete.", "A coupling's neighbours are the number of such pairs that an atom of its first site has, on average.", "With the same couplings, quantum spins S would have mean-field and Curie–Weiss temperatures (S + 1)/S times as large as these classical ones.", "With a U the couplings and magnons may still be too strong. Classical spins order too low, which can hide that in the temperature.", "The remaining notes are on the crystal's structure and ground state.", "In our tests on oxides, the gap in r²SCAN with a U missed measured ones by 0.5 eV on average, and was about as often too wide as too narrow.", "r²SCAN+U can choose the wrong magnetic order, or give one to a crystal that really has none."], "structure": {"origin_choice": 2, "cell": {"a": 8.694}, "sites": [["Ca", "8a", 0.125, 0.125, 0.125], ["Cr", "16d", 0.5, 0.5, 0.5], ["O", "32e", 0.2692, 0.2692, 0.2692]], "relaxed_in": "r²SCAN+U (U = 1 eV on Cr)", "starting_structure": "a calculated one from the Open Quantum Materials Database"}, "values": {"curie_temperature_K": 24, "mean_field_temperature_K": 43, "curie_weiss_temperature_K": 43, "model_keeps_the_order": true, "magnon_bandwidth_meV": 12, "spin_wave_stiffness_meV_Å2": 5.8, "exchange_stiffness_pJ_per_m": 0.17, "mean_spins_with_what_they_induce_μB": {"Cr": 3.0}, "chief_couplings": [{"pair": "Cr–Cr", "distance_Å": 3.07, "neighbours": 6, "J_meV": 2.18}, {"pair": "Cr–Cr", "distance_Å": 5.32, "neighbours": 12, "J_meV": 0.02}, {"pair": "Cr–Cr", "distance_Å": 6.15, "neighbours": 6, "J_meV": -0.34}]}, "measured": ["Measured on CaCr2O4 (Pmmn): Curie-Weiss temperature -564 K (from a Curie–Weiss fit, on a single crystal)."], "ground_state": {"method": "r²SCAN+U", "program": "dft", "energy_above_hull_meV_per_atom": 67, "magnetic_order": "ferromagnetic"}, "notes_on_the_results": {"notes": ["They are fitted to E = −Σ J e·e over pairs of unit vectors, so a positive J favours parallel spins. There are 5 couplings, out to 6.9 Å, which take in those of longer bonds. Of the couplings, 2 are too small to tell from none, and taken as none. The fit misses the energies by 0.03 meV per spin, where those energies span 8.9 meV per spin.", "All of one atom's couplings add up to: Cr +11.2 meV.", "In the model this order is stable against every small turn, so no spiral, canting or other order lies lower.", "The remaining notes are on the crystal's structure and ground state.", "The crystal lies 67 meV per atom above another structure of this formula, a measured one (COD 2002210) in space group Pnma."]}, "run_times": {"this_property": ["r²SCAN+U single point, 9 runs (spin-polarised): from 11 s (14 atoms, 4×4×4 k-mesh) to 47 s (28 atoms, 32 k-points) on 4 vCPUs (Intel Xeon), summing to 4.2 min.", "r²SCAN+U single point, 2 runs (28 atoms, 32 k-points, spin-polarised): 12 to 21 s each on 16 vCPUs (Intel Xeon).", "UppASD, classical Heisenberg Monte Carlo temperature scan with the model's ground state and spin waves (4 spins and 48 couplings per cell, supercells of some thousands of spins): 16 s on 16 vCPUs (Intel Xeon).", "Together these used 30 vCPU-minutes."]}}